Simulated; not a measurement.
{"formula": "Fe2CoSn3", "space_group": "Cmmm", "property": "orbital make-up of the electronic states", "method": {"name": "r²SCAN, with Löwdin's projections of the states", "program": "our DFT code", "known_error": "In our tests on 61 crystals, our DFT code and VASP agreed within 0.05 eV on a centre and 1 point on a share nine times in ten, but another choice of orbitals often changes a share by 10 to 60% of itself, and typically moves a centre by 0.1 eV, or by 0.3 for an early metal's d and 0.7 for a metal's p."}, "notes": ["Our DFT code projects the states on free atoms' orbitals, made orthogonal by Löwdin's method, and our own script averages over energy, so counts and shares are approximate.", "A shell's centre is the mean energy of the middle 80% of its filled states, over all its element's atoms, and its marks are the means around their 10% and 90% points. Its count includes its share of the bonds, so a formally empty shell has one too.", "Energies are from the Fermi level, and states are counted down to −12 eV, or −17 for Sn 5s and Sn 5p. A shell may have gaps between its marks, so its centre is a mean and needn't be a level. Weight in a distant band can pull a mark far out, and the centre too.", "Densities of states are of both spins, and are converged to about 5%, except beside narrow peaks and in dips. Those at the Fermi level are averaged over about 0.1 eV, so beside a steep edge they take in its tail.", "The rest of the states lies in shells that aren't named, such as most elements' outer s, or in no orbital, as between the atoms. Most metals' empty p shells aren't projected on, so their neighbours' counts and shares take in part of that weight.", "These states are calculated without spin–orbit coupling, which would split Sn 5p.", "The remaining notes are on the crystal's structure and ground state.", "r²SCAN puts the magnetic metals Cr, Fe and Co too low in energy beside many of their compounds, so one that has been made can seem unstable, most of all where that element is among its competing phases. r²SCAN puts grey tin, the reference for Sn, about 0.1 eV per atom too far below white tin, the metal (against the real difference in Mehl et al., arXiv:2010.07168). So a metal's formation energy can be about 0.1 eV too high for each Sn atom, as our fit to measured intermetallics also finds, with a wide scatter. That changes its energy above the hull only where elemental Sn is a competing phase.", "r²SCAN can give a metal moments that are too large, or that the real one lacks, and can choose the wrong order."], "structure": {"cell": {"a": 5.29, "b": 9.184, "c": 4.507}, "sites": [["Fe", "4e", 0.25, 0.25, 0], ["Co", "2a", 0, 0, 0], ["Sn", "2b", 0.5, 0, 0], ["Sn", "4j", 0, 0.1674, 0.5]], "relaxed_in": "r²SCAN", "starting_structure": "a calculated one from the Open Quantum Materials Database"}, "values": {"filled_shells": {"Fe 3d": {"electrons_per_atom": 6.8, "centre_eV": -3.01, "lower_mark_eV": -4.8, "upper_mark_eV": -1.0}, "Co 3d": {"electrons_per_atom": 7.9, "centre_eV": -2.71, "lower_mark_eV": -4.4, "upper_mark_eV": -1.1}, "Sn 5s": {"electrons_per_atom": 1.5, "centre_eV": -8.02, "lower_mark_eV": -10.5, "upper_mark_eV": -3.4}, "Sn 5p": {"electrons_per_atom": 2.8, "centre_eV": -3.77, "lower_mark_eV": -7.7, "upper_mark_eV": -1.1}}, "states_at_the_fermi_level_per_eV_per_atom": 0.56, "mean_states_per_eV_per_atom_in_ranges_from_the_fermi_level": {"−1.5 to 0 eV": 0.56, "−0.3 to 0 eV": 0.52, "0 to 0.3 eV": 0.7, "0 to 1.5 eV": 0.85}, "shares_at_the_fermi_level_percent": {"Fe 3d": 41, "Sn 5p": 27, "Co 3d": 22, "Sn 5s": 5, "the rest": 5}, "states_at_the_fermi_level_per_eV_per_atom_of_its_element": {"Fe 3d": 0.68, "Co 3d": 0.75, "Sn 5s": 0.058, "Sn 5p": 0.3}}, "ground_state": {"method": "r²SCAN", "program": "our DFT code", "energy_above_hull_meV_per_atom": 167, "magnetic_order": "ferromagnetic"}, "notes_on_the_results": {"notes": ["Within 1.5 eV of the Fermi level the density of states, per eV and atom and averaged over about 0.1 eV, is highest (1.04) at +1.10 eV. Within 1.5 eV of the Fermi level it is lowest (0.48) at −0.40 eV."]}, "run_times": {"this_property": ["Our DFT code, r²SCAN single point with density of states (6 atoms, 8×8×8 k-mesh, 2,940-point k-mesh for the density of states, spin-polarised): 42 s on 16 vCPUs (AMD EPYC)."]}}